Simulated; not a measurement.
{"formula": "NaAc2PtO6", "space_group": "P2_1/c", "property": "band gap", "method": {"name": "HSE06, without phonons or spin–orbit coupling", "program": "dft", "known_error": "In our one test on a magnet of a 4d or 5d metal HSE06's gap was about 2 eV wider than the measured one, and in 44 magnetic insulators of 3d metals it missed by 0.7 eV on average."}, "notes": ["HSE06 with spin–orbit coupling isn't set up here for magnets.", "Spin–orbit coupling, which is left out, may change this gap.", "Coordinates of k are in the reciprocal axes of the conventional cell.", "The remaining notes are on the crystal's structure and ground state.", "Without a U, r²SCAN can turn an insulating oxide or halide with moments into a metal.", "The magnetic orders were compared without spin–orbit coupling, which is strong on Pt, and can change which is lowest.", "r²SCAN can give a metal moments that are too large, or that the real one lacks, and can choose the wrong order."], "caution": "Some of these results are doubtful; see the notes after them.", "structure": {"cell": {"a": 5.747, "b": 5.956, "c": 9.988, "beta": 124.95}, "sites": [["Na", "2a", 0, 0, 0], ["Pt", "2d", 0.5, 0, 0.5], ["Ac", "4e", 0.2375, 0.0543, 0.7486], ["O", "4e", 0.1752, 0.1873, 0.4571], ["O", "4e", 0.2744, 0.7229, 0.4557], ["O", "4e", 0.3454, 0.025, 0.2655]], "relaxed_in": "r²SCAN", "starting_structure": "a calculated one from the Alexandria database"}, "values": {"band_gap_eV": 0.99, "gap_type": "direct", "valence_top_at": "Γ", "conduction_bottom_at": "Γ", "least_direct_gap_eV": 0.99, "band_gap_with_spin_orbit_eV": null, "sizes_of_the_largest_moments_within_atomic_spheres_μB": {"Pt": 0.38, "O": 0.11}}, "ground_state": {"method": "r²SCAN", "program": "dft", "energy_above_hull_meV_per_atom": 0, "band_gap_eV": 0.0, "band_gap_with_spin_orbit_eV": 0.0, "magnetic_order": "ferromagnetic"}, "notes_on_the_results": {"notes": ["Both edges belong to the minority spin.", "The valence bands are as high at a point near k = (0.3, 0.07, −0.21), to within 0.01 eV.", "HSE06 can hold up moments and open a false gap in a compound of a 4d or 5d metal that is really a metal, as many ruthenates and molybdates are.", "The structure was relaxed as a metal's, since r²SCAN leaves it no gap."]}, "run_times": {"this_property": ["HSE06 single point with band energies, 3 runs (20 atoms, 24 k-points, spin-polarised): from 83 s (bands at 5 k-points) to 2.0 min (bands at 15 k-points) on 32 vCPUs (Intel Xeon), summing to 5.0 min.", "PBEsol+U single point, 6 runs (20 atoms, 8 k-points, spin-polarised): 27 to 35 s each on 4 vCPUs (Intel Xeon), summing to 3.1 min.", "PBEsol+U search for the lowest filling of the orbitals (20 atoms, 8 k-points, spin-polarised, light settings): 2.9 min on 4 vCPUs (Intel Xeon).", "Together these used 3.1 vCPU-hours."]}}